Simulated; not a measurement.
{"formula": "Ca2NbN3", "space_group": "C2/c", "property": "electronic permittivity and Born charges", "method": {"name": "HSE06 perturbation theory, with the ions held, on the structure from r²SCAN", "program": "dft", "known_error": "In our tests of HSE06 on 19 crystals without moments, the electronic permittivity was typically 2% from the measured one, and at worst 35% too low."}, "notes": ["The indices and the reflectance, at normal incidence, hold well below the gap and above the vibrations, and the polarisability is by Clausius and Mossotti's relation. A single permittivity is a mean over directions, and the single index and the reflectance follow from the mean electronic permittivity. The principal indices are listed lowest first, and the birefringence is their spread.", "Tensors have x along a and y in the plane of a and b, and a Born tensor is that of the atom at its site's listed position, with a row for each direction of the field. An element's sites are numbered in the structure's order.", "The structure's stability wasn't tested in HSE06.", "The remaining notes are on the crystal's structure and ground state.", "The gap in r²SCAN is typically 20 to 30% too narrow, by our tests."], "caution": "Some of these results are doubtful; see the notes after them.", "values": {"electronic_permittivity": 5.62, "refractive_index": 2.37, "principal_refractive_indices": [2.23, 2.303, 2.565], "birefringence": 0.334, "reflectance_below_the_gap": 0.165, "electronic_polarisability_Å3_per_formula_unit": 13.3, "electronic_permittivity_tensor": [[5.44, 0, -0.73], [0, 5.31, 0], [-0.73, 0, 6.11]], "born_charges_e": [{"site": "Ca", "mean": 2.35, "tensor": [[2.67, -0.44, 0.07], [-0.42, 2.35, 0.43], [0.18, -0.24, 2.04]]}, {"site": "Nb", "mean": 4.9, "tensor": [[4.27, 0, -1.75], [0, 4.1, 0], [-1.9, 0, 6.35]]}, {"site": "N1", "mean": -3.06, "tensor": [[-2.61, 0, 0.3], [0, -4.73, 0], [0.44, 0, -1.83]]}, {"site": "N2", "mean": -3.28, "tensor": [[-3.5, 0.13, 0.66], [0.26, -2.03, 0.85], [0.55, 1.22, -4.3]]}]}, "structure": {"cell": {"a": 10.343, "b": 6.724, "c": 5.949, "beta": 116.94}, "sites": [["Ca", "8f", 0.1672, 0.0837, 0.0798], ["Nb", "4e", 0, 0.4195, 0.25], ["N", "4e", 0, 0.1332, 0.25], ["N", "8f", 0.1416, 0.4385, 0.0617]], "relaxed_in": "r²SCAN", "starting_structure": "a guess, made by putting other elements into another crystal's structure, and relaxing or resizing it with learned potentials"}, "ground_state": {"method": "r²SCAN", "program": "dft", "energy_above_hull_meV_per_atom": 17, "magnetic_order": "none"}, "notes_on_the_results": {"notes": ["Where the gap without exact exchange is narrow or closed, as it is here, HSE06's electronic permittivity can be far off.", "The remaining notes are on the crystal's structure and ground state.", "The crystal lies 17 meV per atom above another structure of this formula, one from our own calculations in space group Cc."]}, "run_times": {"this_property": ["HSE06 single point (12 atoms, 24 k-points): 9 s on 16 vCPUs (AMD EPYC).", "HSE06 DFPT permittivity and Born charges with their ground state (12 atoms, 24 k-points, 64-point k-mesh for the field's response in a reduced basis, 480-point k-mesh for the sum of the electric susceptibility, 2×2×2 k-mesh for the exact exchange in that response): 18 min on 32 vCPUs (AMD EPYC).", "Together these used 9.4 vCPU-hours."]}}